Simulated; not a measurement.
{"formula": "AcBr3", "space_group": "P6_3/m", "property": "Seebeck coefficient against doping and temperature", "of": {"carriers": "electrons"}, "method": {"name": "Boltzmann equation at a constant relaxation time, on r²SCAN's bands with spin–orbit coupling and without rVV10", "program": "The DFT code and BoltzTraP2 26.3.1", "known_error": "In our only tests with gaps over 1 eV in r²SCAN, on three oxides and TiCoSb, whose gaps reach 2.2 eV, it fell short of all 14 measured coefficients, typically by a third."}, "notes": ["BoltzTraP2 interpolated the bands from 61 k-points that symmetry leaves distinct, and misses further points near the edges by about 3 meV.", "Each mass is that of one parabolic band with as many electrons and the same conductivity or Seebeck coefficient.", "The values without an axis are for grains of all orientations side by side.", "While one sign of carrier conducts, the coefficient depends on how the relaxation time changes with energy, and not on its length. The second set of values has scattering in proportion to the density of states, which in doped crystals missed measurements by more, nearly always falling short, and sometimes had the wrong sign.", "The highest power factor is sought among the dopings of 10¹⁷ to 10²¹ per cm³ that give the coefficient the carriers' own sign, and leave the Fermi level within 0.5 eV of the gap.", "Doping only moves the Fermi level in the static crystal's bands, which is crude at 10²¹ per cm³. Phonon drag and polarons are left out, and whether the crystal can be so doped or so heated isn't calculated.", "The remaining notes are on the crystal's structure and ground state.", "The gap of a halide in r²SCAN+rVV10 is typically 25 to 35% too narrow, by our tests.", "With spin–orbit coupling a gap in r²SCAN+rVV10 is usually too narrow, so it needn't be nearer the real one than the gap without."], "caution": "The crystal's structure or ground state is in some doubt; see the notes after the results.", "structure": {"cell": {"a": 8.08, "c": 4.707}, "sites": [["Ac", "2c", "1/3", "2/3", 0.25], ["Br", "6h", 0.3826, 0.0857, 0.25]], "relaxed_in": "r²SCAN+rVV10", "starting_structure": "a measured one from the Crystallography Open Database"}, "values": {"net_doping_per_cm3": [1e+18, 1e+19, 1e+20, 1e+21], "seebeck_coefficient_microvolt_per_K": {"300 K": [-459, -264, -100, -21], "600 K": [-550, -353, -169, -52], "900 K": [-608, -410, -221, -88]}, "seebeck_coefficient_with_scattering_by_density_of_states_microvolt_per_K": {"300 K": [-406, -215, -64, 28], "600 K": [-494, -298, -117, 24], "900 K": [-544, -347, -157, 4]}, "seebeck_coefficient_by_axis_microvolt_per_K": {"a": {"300 K": [-458, -264, -100, -6], "600 K": [-547, -350, -164, -25], "900 K": [-597, -399, -207, -50]}, "c": {"300 K": [-459, -265, -102, -41], "600 K": [-556, -360, -178, -88], "900 K": [-630, -433, -247, -133]}}, "conductivity_over_relaxation_time_1e18_per_ohm_m_s": {"300 K": [0.035, 0.35, 3.3, 20], "600 K": [0.032, 0.32, 3.1, 19], "900 K": [0.028, 0.28, 2.7, 17]}, "conductivity_over_relaxation_time_by_axis_1e18_per_ohm_m_s": {"a": {"300 K": [0.037, 0.36, 3.4, 17], "600 K": [0.033, 0.33, 3.1, 16], "900 K": [0.028, 0.28, 2.6, 14]}, "c": {"300 K": [0.033, 0.33, 3.1, 25], "600 K": [0.031, 0.31, 2.9, 24], "900 K": [0.028, 0.28, 2.8, 23]}}, "fermi_level_above_the_conduction_band_bottom_eV": {"300 K": [-0.07, -0.01, 0.09, 0.37], "600 K": [-0.2, -0.08, 0.07, 0.34], "900 K": [-0.36, -0.18, 0.02, 0.31]}, "conductivity_mass_in_electron_masses": {"300 K": [0.8, 0.8, 0.85, 1.4], "600 K": [0.87, 0.87, 0.92, 1.5], "900 K": [1.0, 1.0, 1.1, 1.7]}, "seebeck_mass_in_electron_masses": {"300 K": [0.76, 0.76, 0.78, 0.69], "600 K": [0.78, 0.78, 0.78, 0.88], "900 K": [0.81, 0.81, 0.82, 1.0]}, "highest_power_factor_over_relaxation_time_1e10_W_per_m_K2_s": {"300 K": 3.5, "600 K": 8.8, "900 K": 15}, "doping_at_that_power_factor_per_cm3": {"300 K": 5e+19, "600 K": 1e+20, "900 K": 3e+20}, "seebeck_coefficient_at_that_power_factor_microvolt_per_K": {"300 K": -138, "600 K": -147, "900 K": -152}, "gap_of_these_bands_eV": 4.39}, "ground_state": {"method": "r²SCAN+rVV10", "program": "dft", "energy_above_hull_meV_per_atom": 0, "magnetic_order": "none"}, "notes_on_the_results": {"notes": ["The bands have a gap of 4.39 eV, against a gap of 4.59 eV without spin–orbit coupling. r²SCAN puts empty f bands too low and filled ones too high, so these results would be unreliable if the narrow f bands of Ac lay near a band edge, which this calculation doesn't tell.", "Within 0.3 eV of their bottom, the conduction bands have minima at Γ (one valley).", "The remaining notes are on the crystal's structure and ground state.", "Only estimates put some other structures of this formula higher, so one may still be lower. They rest partly on a stored DFT result in the DFT code's r²SCAN+D4, shifted by a fit to the scale of the DFT code's r²SCAN+rVV10, and partly on a structure that a learned potential relaxed, and DFT didn't."]}, "run_times": {"this_property": ["r²SCAN single point, 2 runs (8 atoms): 6 s (45 k-points) and 11 s (200 k-points) on 4 vCPUs (AMD EPYC).", "r²SCAN single point with band energies, 2 runs (8 atoms, 45 k-points): 9 s (bands at 10 k-points) and 15 s (bands at 57 k-points) on 4 vCPUs (AMD EPYC).", "r²SCAN+SOC single point with band energies, 3 runs (8 atoms, 45 k-points): from 24 s (bands at 12 k-points) to 49 s (bands at 48 k-points) on 16 vCPUs (Intel Xeon), summing to 1.8 min.", "BoltzTraP2, band interpolation and Boltzmann transport (8 atoms, 13 bands, 61 irreducible k-points): 4 s on 4 vCPUs (Intel Xeon).", "BoltzTraP2, band interpolation and search for valleys (8 atoms, 13 bands, 61 irreducible k-points): 2 s on 4 vCPUs (Intel Xeon).", "Together these used 32 vCPU-minutes."]}}